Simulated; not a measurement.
{"formula": "V6WCr2", "space_group": "P-1", "property": "altermagnetism and spin splitting", "method": {"name": "r²SCAN", "program": "dft", "known_error": "Its classing of a given order agreed with a second analysis for all 137 antiferromagnets in our tests, so it is as sure as the calculated order and structure."}, "notes": ["The values leave out spin–orbit coupling.", "The remaining notes are on the crystal's structure and ground state.", "r²SCAN puts the magnetic metals Cr, Fe and Co too low in energy beside many of their compounds, so one that has been made can seem unstable, most of all where that element is among its competing phases."], "caution": "The crystal's structure or ground state is in some doubt; see the notes after the results.", "values": {"is_altermagnet": false, "largest_spin_moment_within_a_sphere_μB": 1.66}, "structure": {"cell": {"a": 2.594, "b": 6.535, "c": 7.258, "alpha": 79.74, "beta": 89.47, "gamma": 82.36}, "sites": [["V", "2i", 0.217, 0.3387, 0.1139], ["V", "2i", 0.3251, 0.0018, 0.6599], ["V", "2i", 0.4471, 0.6602, 0.229], ["W", "1a", 0, 0, 0], ["Cr", "2i", 0.1122, 0.6651, 0.5548]], "relaxed_in": "r²SCAN", "starting_structure": "a calculated one from the Alexandria database"}, "ground_state": {"method": "r²SCAN", "program": "dft", "energy_above_hull_meV_per_atom": 41, "magnetic_order": "antiferromagnetic"}, "notes_on_the_results": {"notes": ["In the calculated order, spins are opposed in all of the Cr–V3 pairs at 2.52 Å and in all at 2.55 Å. An element's sites are numbered as they come in the structure. The real crystal's pattern can be another.", "It isn't an altermagnet, since a translation takes one spin's atoms to the other's, which makes the two spins' bands the same at every k-point. None of the orders that were searched is one.", "The remaining notes are on the crystal's structure and ground state.", "Only some starts reach its moments, and DFT often gives such a metal moments that the real one lacks, so this one's may not be real."]}}